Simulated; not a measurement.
{"formula": "CaCoNiAs2", "space_group": "I-4m2", "property": "electric field gradients and quadrupole couplings", "method": {"name": "r²SCAN", "program": "our DFT code", "known_error": "In our tests on 74 crystals, none a known magnet or with a U, 83 quadrupole couplings lay typically 10% from the measured ones, but small ones can be far off, and in four salts with nearly degenerate d orbitals Fe's Mössbauer splittings were mostly 1.6 to 3 times too large."}, "notes": ["The gradients are for atoms at rest. Vzz is the tensor's principal value of largest size. A coupling is the size of eQVzz/h, for the isotope's tabulated quadrupole moment Q (Stone, IAEA, INDC(NDS)-0833, 2021).", "The gradient at Ni is less sure than the known error says. In our repeats of gradients over 0.3 × 10²¹ V/m² that passed our other checks, our DFT code's and VASP's sizes differed by over a quarter at 17 of 48 sites of Ni and 12 of 44 of Ir, against 4% of all others.", "The gradients are those of the magnetic state, whose order, uneven filling of the orbitals or slight distortion can give a site a gradient or an asymmetry that the structure's symmetry forbids. Where it makes a site's atoms differ, the largest is given. An NQR line leaves out the hyperfine field of that order, which would split it.", "The remaining notes are on the crystal's structure and ground state.", "r²SCAN puts the magnetic metals Cr, Fe and Co too low in energy beside many of their compounds, so one that has been made can seem unstable, most of all where that element is among its competing phases.", "r²SCAN can give a metal moments that are too large, or that the real one lacks, and can choose the wrong order."], "caution": "Some of these results are doubtful; see the notes after them.", "values": {"sites": {"Ca": {"Vzz_1e21_V_per_m2": -0.61, "asymmetry": 0.0, "isotope": "43Ca", "quadrupole_coupling_size_MHz": 0.601, "highest_NQR_line_MHz": 0.129}, "Co": {"Vzz_1e21_V_per_m2": -3.92, "asymmetry": 0.0, "isotope": "59Co", "quadrupole_coupling_size_MHz": 39.8, "highest_NQR_line_MHz": 8.53}, "Ni": {"Vzz_1e21_V_per_m2": -2.68, "asymmetry": 0.0, "isotope": "61Ni", "quadrupole_coupling_size_MHz": 10.5, "highest_NQR_line_MHz": 5.25}, "As": {"Vzz_1e21_V_per_m2": 13.9, "asymmetry": 0.06, "Vzz_axis": "along c", "isotope": "75As", "quadrupole_coupling_size_MHz": 105, "highest_NQR_line_MHz": 52.4}}}, "structure": {"cell": {"a": 3.985, "c": 10.286}, "sites": [["Ca", "2a", 0, 0, 0], ["Co", "2c", 0, 0.5, 0.25], ["Ni", "2d", 0, 0.5, 0.75], ["As", "4e", 0, 0, 0.3704]], "relaxed_in": "r²SCAN", "starting_structure": "a calculated one from the Open Quantum Materials Database"}, "ground_state": {"method": "r²SCAN", "program": "our DFT code", "energy_above_hull_meV_per_atom": 1, "magnetic_order": "ferromagnetic", "kind_of_order_is_decided_in_this_method": false}, "notes_on_the_results": {"notes": ["By Löwdin's projections, As's p orbital along the axis of Vzz holds 1.13 electrons, and the two across it 1.37 each on average. These counts move charge from anions to cations, so they compare only between sites with like neighbours, and to about 0.03 electron. In our tests such counts followed large changes of a gradient, but not always those of about 10%.", "At Ca, Co and Ni, a coarser mesh of k-points may change the gradient by up to a quarter, or by 0.04 × 10²¹ V/m² where it is small.", "The remaining notes are on the crystal's structure and ground state.", "The magnetic order is undecided, since the lowest states are too close to rank with confidence."]}, "run_times": {"this_property": ["Our DFT code, r²SCAN single point with electric field gradients (5 atoms, 5,400 k-points, spin-polarised): 95 s on 16 vCPUs (AMD EPYC).", "Our DFT code, r²SCAN single point with electric field gradients (5 atoms, 2,304 k-points, spin-polarised): 2.0 min on 4 vCPUs (AMD EPYC).", "Our DFT code, r²SCAN single point (5 atoms, 1,568 k-points, spin-polarised): 1.7 min on 4 vCPUs (AMD EPYC).", "Together these used 40 vCPU-minutes."]}}